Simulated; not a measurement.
{"formula": "Ca3La3Ni4", "space_group": "Amm2", "property": "electric field gradients and quadrupole couplings", "method": {"name": "r²SCAN", "program": "our DFT code", "known_error": "In our tests on 74 crystals, 83 quadrupole couplings of various elements lay typically 10% from the measured ones, and within 25% four times in five, though small ones can be far off."}, "notes": ["The gradients are for atoms at rest. Vzz is the tensor's principal value of largest size. A coupling is the size of eQVzz/h, for the isotope's tabulated quadrupole moment Q (Stone, IAEA, INDC(NDS)-0833, 2021). A site's number counts its element's sites in the structure's order."], "caution": "Some of these results are doubtful; see the notes after them.", "structure": {"cell": {"a": 4.097, "b": 10.763, "c": 11.307}, "sites": [["Ca", "2a", 0, 0, 0], ["Ca", "4e", 0.5, 0.2454, 0.0831], ["La", "2a", 0, 0, 0.6774], ["La", "4d", 0, 0.1655, 0.3338], ["Ni", "2b", 0.5, 0, 0.2306], ["Ni", "2b", 0.5, 0, 0.4475], ["Ni", "4e", 0.5, 0.1137, 0.8263]], "relaxed_in": "r²SCAN", "starting_structure": "a guess, made by putting other elements into a known structure and scaling its cell"}, "values": {"sites": {"Ca1": {"Vzz_1e21_V_per_m2": 1.85, "asymmetry": 0.54, "isotope": "43Ca", "quadrupole_coupling_size_MHz": 1.82, "highest_NQR_line_MHz": 0.379}, "Ca2": {"Vzz_1e21_V_per_m2": -1.27, "asymmetry": 0.97, "isotope": "43Ca", "quadrupole_coupling_size_MHz": 1.25, "highest_NQR_line_MHz": 0.241}, "La1": {"Vzz_1e21_V_per_m2": 8.12, "asymmetry": 0.02, "Vzz_axis": "along b", "isotope": "139La", "quadrupole_coupling_size_MHz": 40.4, "highest_NQR_line_MHz": 8.66}, "La2": {"Vzz_1e21_V_per_m2": 7.7, "asymmetry": 0.63, "Vzz_axis": "at 64° to its shortest bond (to Ni)", "isotope": "139La", "quadrupole_coupling_size_MHz": 38.3, "highest_NQR_line_MHz": 7.87}, "Ni1": {"Vzz_1e21_V_per_m2": -4.82, "asymmetry": 0.36, "isotope": "61Ni", "quadrupole_coupling_size_MHz": 18.9, "highest_NQR_line_MHz": 9.63}, "Ni2": {"Vzz_1e21_V_per_m2": -4.35, "asymmetry": 0.05, "isotope": "61Ni", "quadrupole_coupling_size_MHz": 17.0, "highest_NQR_line_MHz": 8.52}, "Ni3": {"Vzz_1e21_V_per_m2": -3.26, "asymmetry": 0.5, "isotope": "61Ni", "quadrupole_coupling_size_MHz": 12.8, "highest_NQR_line_MHz": 6.65}}}, "ground_state": {"method": "r²SCAN", "program": "our DFT code", "energy_above_hull_meV_per_atom": 79, "magnetic_order": "none"}, "notes_on_the_results": {"notes": ["The gradient at Ni1, Ni2 and Ni3 is less sure than the known error says. In our repeats of gradients over 0.3 × 10²¹ V/m² that passed our other checks, our DFT code's and VASP's sizes differed by over a quarter at 17 of 48 sites of Ni and 12 of 44 of Ir, against 4% of all others.", "At Ca1, Ca2, Ni1, Ni2 and Ni3, a coarser mesh of k-points may change the gradient by up to a quarter, or by 0.04 × 10²¹ V/m² where it is small.", "Where the asymmetry is near 1, Vzz's sign and axis say little."]}, "run_times": {"this_property": ["Our DFT code, r²SCAN single point with electric field gradients, 2 runs (10 atoms): 28 s (704 k-points) and 52 s (1,620 k-points) on 16 vCPUs (AMD EPYC)."]}}